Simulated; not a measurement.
{"material": "amorphous SiO₂/largely crystalline HfO₂ with an oxide layer of 50% Sc and 50% Ta, at 10.9×10¹⁴ cations/cm²", "family": "thinner and thicker dipole layers between amorphous silica and largely crystalline hafnia", "design": {"dopant": "Ta", "codopant": "Sc", "share": 50, "cations": 12}, "added_cations_1e14_per_cm2": {"Sc": 5.44, "Ta": 5.44}, "method": "Learned potentials made this structure. NEP89 quenched the two films, and PET-MAD relaxed them, and then, with every mass set to 25 u, melted the middle of the stack at 5000 K, held it at 3200 K for 4.5 ps, cooled it to 1400 K in 9 ps and then to 100 K, and relaxed it. r²SCAN at 500 eV (PAW, Γ point, dipole correction) then relaxed it for up to 12 steps, towards 0.12 eV/Å. Atoms tagged 0 stayed where the potentials put them, and those tagged 2 moved as one body. The undoped stacks' and crystalline oxides' values were calculated beforehand in the DFT code, with the same PAW files. A threshold shift is the vacuum step of a blank, which is the same stack with a layer of HfO₂, less this stack's. The blank's layer has as many cations as this one. What HSE06 adds to the blank is taken from a blank with eight. No cell was tested for whether bonds still join the silica to the hafnia.", "check_against_measurements": "At this dose the method failed its check. With La, Al and Y, mean shifts from the blank were 0.37 V off, where predicting no shift gives 0.29, though the three came out in the measured order. From the stack with no layer, which wasn't the check's zero, they were 0.20 V off. The measured values were interpolated or scaled from other doses, and the other elements and quantities are unchecked at this one. Measured with Sc alone, in other stacks: −0.05 V for a whole film of its oxide, with fixed charge taken out (Adachi et al., ECS Transactions 11(4), 157, 2007). Measured with Ta alone, in other stacks: about +0.1 V from a cap of unknown dose (Sato et al., VLSI Symposium 2008).", "limits": "There is no silicon channel, gate metal or fixed charge, and the layer was put at the interface by hand. The potentials have no explicit long-range electrostatics. PET-MAD's energies favour large dipoles more than r²SCAN's do, so it probably exaggerates differences between layers. The slab's free faces can set its gap. The melt's height is fixed by an assumed volume for each oxide, which the added thickness mostly repeats.", "note": "This is one small glass. Its step scatters from glass to glass by 0.6 to 1.2 V, depending on the layer, so only the mean of many is a prediction. A state's shares are as the DFT code divides it among the atoms, and another division would give other shares.", "zero_of_the_shifts": "The blank only adds HfO₂ to HfO₂, which should shift nothing, yet its vacuum step lies 0.41 ± 0.05 V from that of the stack with no layer, for an unknown cause. So the zero of these shifts is unsure by about that much, and those from the blank were mostly more negative than the measured ones. This layer's mean shift is negative from the blank and positive from the stack with no layer, so the calculation doesn't show which way it moves a threshold.", "threshold_shift_of_all_cells_V": {"mean": -0.111, "standard_error": 0.075, "cells": 128, "mean_from_the_stack_with_no_layer": 0.299}, "r2SCAN": {"vacuum_step_hafnia_less_silica_eV": -1.558, "slab_gap_eV": 3.399, "highest_filled_state_shares": {"Si": 0.0, "O": 0.93, "Hf": 0.04, "Ta": 0.01, "Sc": 0.02}, "lowest_empty_state_shares": {"Si": 0.0, "O": 0.34, "Hf": 0.03, "Ta": 0.54, "Sc": 0.09}, "threshold_shift_V": -0.692, "largest_force_left_eV_per_angstrom": 0.108, "dopants": {"Sc": {"effective_coordination_number": 4.43, "oxygen_bond_angstrom": 2.041, "share_of_its_oxygens_on_Si": 0.39, "share_of_its_oxygens_on_Hf": 0.22}, "Ta": {"effective_coordination_number": 5.2, "oxygen_bond_angstrom": 1.951, "share_of_its_oxygens_on_Si": 0.27, "share_of_its_oxygens_on_Hf": 0.31}}, "Si_O_Si_bridges": 41, "oxygens_on_one_Si": 14, "O_O_bonds": 0}, "structure_from_the_learned_potentials": {"cell_angstrom": [10.5, 10.5, 31.0], "elements": "Si O O O O Si Si O O O Si O Si O O Si Si O Si Si O O O O O O O Si O O Si O O O O O O O Si O Si Si O O Si O Si O O O O Si O O O O Si O O O Si O O Si O O Si O O Si Si Si O Hf Hf O O O O O O O O Hf O Hf O O O O O Hf O Hf O Hf O O O O O Hf Hf O O Hf Hf O O O O O Hf Hf O O O O Hf Hf O O O O Hf Hf O O O O Hf Hf O O Hf Hf O Hf Hf O O O Hf O Ta O O Ta Ta O Sc O Sc Ta O O O Ta Sc O O O O Ta O O O O Sc O Sc O O O O O O O Sc O", "tags": "000001011011011100101010101100101100001101100101011011011110000110100100221222121111112221212121122121112212111222111122122112111222222112212211111111111111111111111111111111111111", "positions_angstrom": [[2.89, 8.423, 6.011], [7.888, 6.806, 6.359], [8.286, 2.009, 7.337], [9.665, 8.575, 5.863], [4.387, 8.602, 5.435], [9.466, 9.277, 15.111], [6.776, 9.222, 8.892], [4.63, 2.695, 13.189], [7.065, 1.516, 13.293], [8.072, 8.752, 8.028], [4.226, 8.065, 13.186], [0.394, 5.201, 10.114], [1.938, 3.24, 7.078], [5.556, 8.87, 12.658], [1.804, 3.493, 18.259], [9.334, 4.89, 9.915], [1.843, 8.073, 8.552], [3.144, 2.26, 6.598], [7.753, 5.409, 12.589], [1.388, 6.0, 6.552], [6.002, 2.279, 10.928], [4.971, 0.527, 5.846], [3.922, 6.992, 11.99], [1.742, 9.541, 5.653], [9.16, 3.28, 9.891], [8.966, 5.626, 8.547], [8.63, 5.441, 11.234], [9.071, 2.815, 16.81], [0.643, 9.047, 8.011], [0.4, 2.81, 6.774], [10.242, 2.101, 10.258], [2.182, 4.626, 6.315], [6.877, 4.065, 12.703], [10.386, 1.212, 19.663], [7.006, 9.18, 5.6], [5.868, 2.868, 6.29], [1.496, 6.551, 8.084], [10.315, 5.756, 6.255], [2.524, 6.684, 11.246], [6.426, 8.27, 10.144], [8.16, 8.385, 6.434], [7.391, 1.324, 14.914], [8.294, 2.572, 15.39], [10.125, 0.452, 6.383], [8.85, 5.644, 6.924], [4.228, 7.521, 14.678], [0.329, 9.528, 6.473], [2.187, 7.863, 10.119], [4.987, 1.571, 8.349], [9.711, 1.127, 11.372], [1.343, 6.641, 12.341], [9.874, 1.693, 7.355], [6.954, 0.378, 9.43], [10.461, 9.484, 13.822], [2.157, 7.042, 5.575], [8.111, 8.982, 11.96], [6.73, 8.195, 11.773], [2.798, 5.146, 10.658], [1.84, 0.397, 17.838], [5.635, 9.435, 7.765], [4.702, 1.822, 6.757], [6.578, 3.609, 8.651], [3.113, 8.473, 7.628], [1.646, 4.184, 10.072], [6.814, 6.699, 12.415], [1.97, 3.516, 8.663], [6.061, 2.674, 12.51], [10.328, 1.296, 8.839], [8.047, 4.34, 6.46], [6.215, 1.908, 9.37], [7.188, 3.207, 7.182], [5.518, 9.542, 6.152], [3.428, 2.169, 23.737], [10.427, 0.699, 25.13], [8.696, 7.583, 20.045], [6.923, 2.169, 23.742], [5.172, 4.656, 25.507], [5.178, 7.098, 25.558], [5.155, 0.804, 21.736], [5.179, 9.906, 25.503], [10.276, 3.685, 20.041], [5.515, 4.553, 17.928], [8.72, 8.792, 21.769], [3.277, 10.308, 21.472], [10.258, 9.162, 19.555], [10.432, 5.112, 21.431], [10.424, 4.697, 23.55], [10.422, 7.42, 23.745], [10.432, 9.948, 23.546], [8.63, 0.867, 21.517], [1.68, 9.903, 25.501], [1.819, 7.577, 19.93], [3.425, 4.698, 23.551], [3.463, 5.064, 21.455], [10.425, 2.172, 23.744], [6.916, 4.974, 21.499], [1.563, 8.873, 21.75], [3.425, 7.418, 23.747], [8.673, 4.656, 25.506], [8.61, 6.159, 21.53], [6.93, 7.416, 23.739], [1.567, 2.464, 20.126], [5.125, 7.67, 20.209], [8.508, 6.794, 17.709], [1.679, 1.845, 25.553], [3.428, 0.699, 25.128], [5.132, 2.279, 20.34], [8.671, 7.101, 25.565], [0.361, 6.201, 15.471], [1.99, 7.677, 18.022], [8.62, 3.619, 21.929], [3.431, 9.943, 23.546], [6.926, 5.95, 25.134], [8.674, 3.286, 24.032], [5.101, 3.587, 21.953], [3.674, 3.782, 19.845], [1.723, 6.113, 21.594], [1.749, 3.603, 21.793], [6.924, 0.701, 25.133], [8.675, 8.536, 24.03], [3.516, 8.954, 20.019], [1.673, 4.653, 25.506], [8.679, 9.909, 25.498], [5.264, 8.79, 21.909], [8.573, 2.467, 20.159], [1.675, 8.534, 24.029], [1.48, 0.917, 21.64], [8.409, 10.445, 17.908], [4.636, 9.949, 17.47], [5.173, 1.85, 25.56], [5.174, 3.288, 24.032], [5.178, 8.534, 24.031], [1.669, 7.095, 25.559], [6.926, 9.946, 23.549], [10.421, 5.949, 25.135], [6.895, 10.181, 21.414], [3.3, 1.311, 20.093], [1.676, 3.287, 24.03], [3.422, 5.948, 25.137], [6.913, 6.298, 19.668], [8.673, 1.849, 25.559], [6.926, 4.694, 23.551], [10.377, 10.235, 21.388], [1.549, 4.056, 14.412], [6.546, 6.07, 17.732], [9.687, 4.331, 16.622], [8.413, 0.006, 14.754], [1.926, 10.004, 14.148], [3.686, 3.892, 17.826], [3.2, 2.81, 16.27], [2.928, 2.495, 14.181], [4.698, 2.016, 18.097], [6.433, 0.449, 17.858], [10.249, 0.043, 17.978], [6.89, 8.852, 19.842], [7.137, 5.562, 15.955], [5.241, 6.161, 21.649], [3.452, 0.792, 17.029], [0.47, 5.495, 13.572], [1.09, 2.853, 10.863], [8.171, 2.699, 18.116], [6.254, 1.008, 15.946], [10.311, 9.407, 16.448], [8.945, 6.18, 15.908], [8.65, 7.903, 15.13], [8.862, 5.491, 13.823], [3.523, 6.404, 19.862], [1.534, 1.254, 13.548], [3.351, 7.625, 16.588], [3.341, 0.626, 15.124], [1.274, 4.481, 16.343], [3.08, 5.402, 16.856], [2.191, 8.971, 15.649], [10.449, 6.581, 19.906], [3.023, 9.202, 12.912], [10.271, 1.72, 16.912], [6.739, 1.061, 19.798], [5.267, 7.364, 17.776], [8.862, 0.058, 12.63], [6.822, 3.567, 20.118]]}, "structure_after_r2SCAN": {"cell_angstrom": [10.5, 10.5, 31.0], "elements": "Si O O O O Si Si O O O Si O Si O O Si Si O Si Si O O O O O O O Si O O Si O O O O O O O Si O Si Si O O Si O Si O O O O Si O O O O Si O O O Si O O Si O O Si O O Si Si Si O Hf Hf O O O O O O O O Hf O Hf O O O O O Hf O Hf O Hf O O O O O Hf Hf O O Hf Hf O O O O O Hf Hf O O O O Hf Hf O O O O Hf Hf O O O O Hf Hf O O Hf Hf O Hf Hf O O O Hf O Ta O O Ta Ta O Sc O Sc Ta O O O Ta Sc O O O O Ta O O O O Sc O Sc O O O O O O O Sc O", "tags": "000001011011011100101010101100101100001101100101011011011110000110100100221222121111112221212121122121112212111222111122122112111222222112212211111111111111111111111111111111111111", "positions_angstrom": [[2.89, 8.423, 6.011], [7.888, 6.806, 6.359], [8.286, 2.009, 7.337], [9.665, 8.575, 5.863], [4.387, 8.602, 5.435], [9.312, 9.542, 15.012], [6.776, 9.222, 8.892], [4.409, 2.98, 13.039], [6.791, 1.594, 13.14], [8.072, 8.752, 8.028], [3.981, 8.284, 13.143], [0.385, 5.204, 10.106], [1.938, 3.24, 7.078], [5.422, 8.934, 12.693], [1.331, 3.875, 18.153], [9.323, 4.91, 9.93], [1.843, 8.073, 8.552], [3.144, 2.26, 6.598], [7.574, 5.476, 12.495], [1.388, 6.0, 6.552], [5.805, 2.289, 10.851], [4.971, 0.527, 5.846], [3.772, 7.113, 12.036], [1.742, 9.541, 5.653], [9.144, 3.299, 9.918], [8.966, 5.626, 8.547], [8.664, 5.492, 11.282], [8.55, 3.112, 16.666], [0.643, 9.047, 8.011], [0.4, 2.81, 6.774], [10.234, 2.111, 10.254], [2.182, 4.626, 6.315], [6.771, 4.1, 12.513], [9.787, 1.598, 19.53], [7.006, 9.18, 5.6], [5.868, 2.868, 6.29], [1.496, 6.551, 8.084], [10.315, 5.756, 6.255], [2.42, 6.727, 11.252], [6.319, 8.328, 10.139], [8.16, 8.385, 6.434], [7.126, 1.479, 14.761], [7.87, 2.841, 15.203], [10.125, 0.452, 6.383], [8.85, 5.644, 6.924], [3.723, 7.849, 14.651], [0.329, 9.528, 6.473], [2.162, 7.894, 10.11], [4.987, 1.571, 8.349], [9.678, 1.142, 11.364], [1.194, 6.767, 12.281], [9.874, 1.693, 7.355], [6.971, 0.396, 9.443], [10.388, 9.702, 13.8], [2.157, 7.042, 5.575], [7.97, 8.98, 12.003], [6.566, 8.244, 11.767], [2.751, 5.182, 10.704], [1.373, 0.843, 17.828], [5.635, 9.435, 7.765], [4.702, 1.822, 6.757], [6.578, 3.609, 8.651], [3.113, 8.473, 7.628], [1.64, 4.192, 10.073], [6.591, 6.7, 12.235], [1.97, 3.516, 8.663], [5.836, 2.79, 12.386], [10.328, 1.296, 8.839], [8.047, 4.34, 6.46], [6.203, 1.919, 9.346], [7.188, 3.207, 7.182], [5.518, 9.542, 6.152], [2.829, 2.636, 23.549], [9.828, 1.165, 24.942], [8.106, 7.971, 19.859], [6.324, 2.635, 23.553], [4.574, 5.122, 25.318], [4.58, 7.564, 25.369], [4.602, 1.238, 21.566], [4.58, 10.372, 25.315], [9.673, 4.085, 19.826], [5.041, 4.934, 17.585], [8.141, 9.222, 21.575], [2.719, 10.763, 21.29], [9.843, 9.539, 19.427], [9.844, 5.517, 21.225], [9.826, 5.163, 23.362], [9.823, 7.886, 23.556], [9.834, 10.414, 23.357], [8.063, 1.296, 21.387], [1.081, 10.369, 25.313], [1.195, 8.012, 19.779], [2.826, 5.164, 23.363], [2.885, 5.504, 21.245], [9.827, 2.638, 23.555], [6.316, 5.403, 21.293], [0.99, 9.303, 21.625], [2.827, 7.884, 23.559], [8.075, 5.123, 25.317], [8.006, 6.586, 21.339], [6.331, 7.882, 23.55], [0.942, 2.837, 19.928], [4.52, 8.117, 20.007], [8.004, 7.151, 17.575], [1.081, 2.311, 25.365], [2.83, 1.165, 24.94], [4.6, 2.704, 20.163], [8.073, 7.567, 25.376], [-0.012, 6.407, 15.376], [1.386, 7.987, 17.847], [8.038, 4.056, 21.739], [2.833, 10.409, 23.358], [6.327, 6.416, 24.946], [8.075, 3.753, 23.844], [4.538, 4.031, 21.765], [3.315, 4.317, 19.593], [1.125, 6.546, 21.403], [1.177, 4.045, 21.551], [6.326, 1.167, 24.944], [8.076, 9.002, 23.841], [2.895, 9.406, 19.836], [1.074, 5.119, 25.317], [8.081, 10.376, 25.309], [4.654, 9.24, 21.707], [7.992, 2.851, 20.01], [1.076, 9.0, 23.841], [0.907, 1.342, 21.472], [7.998, 10.718, 17.756], [4.27, 10.398, 17.503], [4.575, 2.316, 25.372], [4.576, 3.755, 23.844], [4.58, 9.001, 23.842], [1.071, 7.561, 25.371], [6.327, 10.412, 23.36], [9.822, 6.415, 24.947], [6.329, 10.59, 21.237], [2.752, 1.839, 19.985], [1.078, 3.753, 23.842], [2.824, 6.414, 24.949], [6.316, 6.706, 19.452], [8.075, 2.315, 25.371], [6.328, 5.16, 23.362], [9.814, 10.65, 21.241], [1.102, 4.252, 14.212], [5.992, 6.494, 17.508], [9.152, 4.635, 16.552], [8.284, 0.285, 14.605], [1.83, 10.362, 14.023], [3.233, 4.151, 17.639], [2.548, 3.021, 16.127], [2.655, 2.851, 14.009], [4.21, 2.4, 17.886], [6.071, 0.889, 17.709], [9.837, 0.399, 17.865], [6.321, 9.26, 19.66], [6.679, 6.052, 15.746], [4.663, 6.611, 21.451], [2.954, 0.955, 16.797], [0.104, 5.744, 13.451], [1.086, 2.852, 10.845], [7.557, 2.895, 17.899], [5.976, 1.101, 15.739], [10.049, 9.704, 16.401], [8.546, 6.48, 15.818], [8.442, 8.202, 14.99], [8.52, 5.672, 13.816], [2.922, 6.871, 19.708], [1.324, 1.498, 13.376], [2.777, 7.815, 16.518], [3.264, 1.041, 14.836], [0.796, 4.603, 16.192], [2.576, 5.631, 16.594], [2.081, 9.769, 15.838], [9.85, 6.97, 19.728], [2.868, 9.477, 12.768], [9.811, 2.096, 16.801], [6.223, 1.479, 19.673], [4.64, 7.734, 17.595], [8.542, 0.205, 12.491], [6.28, 4.0, 19.898]]}, "run_times": ["melt and quench of 2 cells with the learned potential PET-MAD, 64 runs (180 atoms): 2,666 to 7,675 s each on 4 vCPUs (AMD EPYC, Intel Xeon).", "r²SCAN relaxation, 128 runs (180 atoms): 144 to 955 s each on 16 vCPUs (AMD EPYC, Intel Xeon).", "HSE06 single point, 4 runs (180 atoms): 532 to 933 s each on 16 vCPUs (AMD EPYC)."]}